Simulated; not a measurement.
{"formula": "K2LiCoH6", "space_group": "P-3m1", "property": "elastic stiffness", "method": {"name": "r²SCAN, from the stresses under strains of about 1% with the atoms relaxed, at 0 K", "program": "dft", "known_error": "In our tests of r²SCAN on semiconductors and insulators without moments, the bulk modulus was typically 6% from the measured one (167 crystals), and the shear modulus 4%, mostly too high (57)."}, "notes": ["The constants are the independent ones, in Voigt's notation, with x along a and y in the plane of a and b.", "The first three moduli are a polycrystal's, as Hill's means of Reuss's and Voigt's bounds, and they give the sound speeds and the Debye temperature. The hydrostatic bulk modulus is a single crystal's, in the limit of zero pressure. The minimum conductivity is Cahill's estimate of what vibrations alone would carry in the same solid fully disordered, at high temperature, and isn't the crystal's.", "An elastically stable crystal can still have unstable vibrations.", "The remaining notes are on the crystal's structure and ground state.", "The gap in r²SCAN is typically 20 to 30% too narrow, by our tests."], "caution": "Some of these results are doubtful; see the notes after them.", "values": {"bulk_modulus_GPa": 19.9, "shear_modulus_GPa": 13.3, "young_modulus_GPa": 32.6, "poisson_ratio": 0.23, "elastically_stable": true, "elastic_constants_GPa": {"C11": 47.2, "C12": 13.4, "C13": -3.1, "C33": 70.7, "C44": 6.1, "C14": 1.9}, "density_g_per_cm3": 1.97, "hydrostatic_bulk_modulus_GPa": 19.9, "bulk_modulus_bounds_GPa": [19.9, 19.9], "shear_modulus_bounds_GPa": [10.3, 16.3], "universal_anisotropy_index": 3.0, "bulk_over_shear_modulus": 1.5, "young_moduli_along_x_y_z_GPa": [42.3, 42.3, 70.4], "linear_compressibilities_along_x_y_z_per_TPa": [17.3, 17.3, 15.7], "longitudinal_sound_speed_km_per_s": 4.37, "transverse_sound_speed_km_per_s": 2.6, "mean_sound_speed_km_per_s": 2.88, "debye_temperature_K": 368, "minimum_lattice_thermal_conductivity_W_per_m_K": 0.98}, "structure": {"cell": {"a": 5.583, "c": 4.694}, "sites": [["K", "2d", "1/3", "2/3", 0.276], ["Li", "1a", 0, 0, 0], ["Co", "1b", 0, 0, 0.5], ["H", "6i", 0.1315, 0.8685, 0.6913]], "relaxed_in": "r²SCAN", "starting_structure": "a calculated one, made by putting other elements into a structure from the Materials Project or the Crystallography Open Database and relaxing it with the learned potential PET-OMat"}, "ground_state": {"method": "r²SCAN", "program": "dft", "energy_above_hull_meV_per_atom": 0, "magnetic_order": "none"}, "notes_on_the_results": {"notes": ["The crystal is so anisotropic that its polycrystal's shear modulus, and what follows from that, is only a rough guide."]}, "run_times": {"this_property": ["r²SCAN relaxation in a fixed cell for the elastic constants, 4 runs (10 atoms, 162 k-points, 3 steps): 7 to 12 s each on 16 vCPUs (Intel Xeon), summing to 34 s.", "r²SCAN relaxation in a fixed cell for the elastic constants (10 atoms, 162 k-points, 1 step): 9 s on 4 vCPUs (Intel Xeon).", "Together these used 9.7 vCPU-minutes."]}}